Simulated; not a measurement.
{"formula": "InP", "space_group": "P6_3mc", "property": "point defect", "of": {"defect": "V on In's site"}, "method": {"name": "HSE06 supercell at one k-point, with the atoms held where r²SCAN+rVV10 left them after a search in PBEsol, and corrected for its size", "program": "VASP 6.6.1, with our DFT code for the band gap and the permittivities, and pydefect 0.10.1 for the correction", "known_error": "Twelve levels of V to Ni in five semiconductors, none an oxide or halide, lay 0.2 eV too near the valence band on average and up to 0.75."}, "notes": ["Charges from +2 to −4 were calculated, in a supercell of 48 atoms whose images lie 10.8 Å apart. There, at one mean-value k-point, away from Γ, VASP relaxed 34 defect structures with PBEsol, and then, with r²SCAN+rVV10, the best at each charge that the defect held. A relaxation stops, often at its first step in the second functional, once it is predicted to gain under 4 meV more in the first or 8 meV in the second, and that gain is counted. One that runs out of steps may have up to 50 meV left. The size correction (after Kumagai and Oba) uses a static permittivity of 11.8 to 12.5 by axis.", "Where V has a partly filled d or f shell, its levels are less sure, since its structures and spins are r²SCAN's, and a hybrid too can misplace such a shell.", "Only the nearest neighbours are listed, so longer bonds may be left out.", "The remaining notes are on the crystal's structure and ground state.", "The gap in r²SCAN+rVV10 is typically 20 to 30% too narrow, by our tests."], "caution": "Some of these results are doubtful; see the notes after them.", "values": {"host_band_gap_eV": 1.48, "stable_charges": [0, -1], "transition_levels": [{"charges": "0/-1", "above_valence_band_eV": 1.46, "below_conduction_band_eV": 0.02}]}, "structure": {"cell": {"a": 4.155, "c": 6.82}, "sites": [["In", "2b", "1/3", "2/3", 0], ["P", "2b", "1/3", "2/3", 0.3745]], "relaxed_in": "r²SCAN+rVV10", "starting_structure": "a calculated one from the Open Quantum Materials Database"}, "ground_state": {"method": "r²SCAN+rVV10", "program": "our DFT code", "energy_above_hull_meV_per_atom": 0, "magnetic_order": "none"}, "notes_on_the_results": {"notes": ["VASP then ran HSE06 on four of the defect's structures and on the perfect cell, with the atoms held. Those are the states that were stable in r²SCAN or might become so, and the hybrid hasn't tested any other charge. The valence-band top is the perfect cell's highest level, moved by r²SCAN's step from its k-point to the true top, and the gap of 1.5 eV is HSE06's by our DFT code.", "As the Fermi level rises through the gap, the defect's charge goes from 0 to −1. (0/−1) lies 1.46 eV above the valence-band top and 0.02 eV below the conduction-band bottom. No positive state was found to be stable in the gap (though the crossing (+1/0) lies only 0.23 eV inside the valence band).", "Counting from the valence-band top, the study from r²SCAN+rVV10's energies, in the same gap, has (+1/0) at 0.07 eV.", "At a charge of 0, with two unpaired electrons and 89% of the atoms' spin on one V, it has 4 P at 2.40 Å, where In had 4 P at 2.55 Å. At a charge of −1, with three unpaired electrons and 87% of the atoms' spin on one V, it has 4 P at 2.41 Å, where In had 4 P at 2.55 Å.", "The level (0/−1) lies so near the conduction-band bottom that the charge −1 may not be stable.", "Another form of this crystal is 5 meV per atom lower, so this one may be unstable to a distortion that this supercell can't hold."]}, "run_times": {"this_property": ["Our DFT code, r²SCAN single point, 2 runs (4 atoms): 5 s (144 k-points) and 6 s (486 k-points) on 4 vCPUs (AMD EPYC).", "Our DFT code, r²SCAN single point with band energies, 3 runs (4 atoms): from 6 s (245 k-points, bands at 4 k-points) to 9 s (144 k-points, bands at 3 k-points) on 4 vCPUs, summing to 23 s.", "Our DFT code, HSE06 single point (4 atoms, 196 k-points): 13 s on 16 vCPUs (AMD EPYC).", "Our DFT code, r²SCAN DFPT Γ-point phonons, permittivity and Born charges with their ground state (4 atoms, 320 k-points, 847-point k-mesh for the density and further k-points of its own for the field's response): 73 s on 4 vCPUs (AMD EPYC).", "pydefect, finite-size charge corrections, 38 runs: 2 to 3 s each on 4 vCPUs, summing to 84 s.", "Its runs, timed or not, include those on the perfect crystal, and the semilocal search for the defect's structures."]}}